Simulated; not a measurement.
{"formula": "TiRhPtZn", "space_group": "F-43m", "property": "optical response and colour of a metal", "method": {"name": "r²SCAN", "program": "dft", "known_error": "In our tests on 21 metals, its reflectance near 633 nm missed the measured one by 4 percentage points in the median, but by 19 to 28 in copper, TiN and AuAl₂, and in an earlier test by 38 in VN."}, "notes": ["The spectrum is that of independent particles, without local fields or spin–orbit coupling. The free electrons' damping isn't calculated, but taken as 0.1 eV. The transitions between bands are smeared by 0.1 eV, and their lifetimes, which would smooth peaks and dips, are left out.", "A reflectance is a flat surface's at normal incidence, and the colour is that of its mirror reflection in daylight. They and ε are means over polarisations. The film is free-standing and has that mean ε, and the sunlight is AM1.5G. The sphere is far smaller than the wavelength, and a value for a range is a mean over photon energy. The dip is the lowest clear local minimum from 390 to 750 nm, and its place is only rough.", "The lowest plasmon is taken as the first energy at which ε₁ rises through zero with an ε₂ under 2, or under 5 if that zero is sharp. The strongest peak of energy loss can lie far higher. Over 8 eV ε₁ often grazes zero, so the plasmon can be many eV wide, and another zero could have counted. Its energy hasn't been tested against measurement."], "structure": {"cell": {"a": 6.124}, "sites": [["Ti", "4a", 0, 0, 0], ["Rh", "4c", 0.25, 0.25, 0.25], ["Pt", "4d", 0.75, 0.75, 0.75], ["Zn", "4b", 0.5, 0.5, 0.5]], "relaxed_in": "r²SCAN", "starting_structure": "a calculated one from the Alexandria database"}, "values": {"unscreened_plasma_energy_of_free_electrons_eV": 4.43, "lowest_plasmon_eV": 12.8, "interband_onset_eV": null, "reflectance_percent": {"450 nm": 51, "550 nm": 42, "633 nm": 48, "650 nm": 48}, "permittivity_at_633_nm": {"ε1": 6.4, "ε2": 18}, "dip_in_reflectance": {"wavelength_nm": 560, "reflectance_percent": 42}, "interband_ε2": {"0.5 eV": 26, "0.75 eV": 33, "1 eV": 35, "1.25 eV": 19, "1.5 eV": 13, "2 eV": 17, "3 eV": 23, "5 eV": 9.3}, "colour_CIELAB": {"L*": 72, "a*": 5, "b*": -7, "C*": 8}, "sunlight_absorbed_by_an_opaque_piece_percent": 48, "daylight_through_a_10_nm_film_percent": 28, "absorption_of_a_small_sphere_in_water_um2_per_um3": {"400 to 700 nm": 9.3, "700 to 1350 nm": 6.2}, "mean_interband_ε2_from_800_to_2500_nm": 26}, "ground_state": {"method": "r²SCAN", "program": "dft", "energy_above_hull_meV_per_atom": 64, "magnetic_order": "none"}, "notes_on_the_results": {"notes": ["The mean ε₁ first rises through zero at 1.38 eV, but with an ε₂ of 15 that is too damped to count as a plasmon. The lowest zero that is sharp, or has little loss, is the plasmon at 12.80 eV.", "Up to 8 eV, the mean ε₂ of the transitions between bands has local peaks of 35 at 0.9 eV, 18 at 1.8 eV and 26 at 3.7 eV. It is already over 1 at 0.3 eV, the lowest energy that is looked at, so no onset is given. A clear window, in which it stays under 1 just above the plasmon, is looked for only where the plasmon lies under 5 eV.", "Between 0.5 and 5 eV, a small sphere of it in water absorbs with its most prominent peak at 1.40 eV, where its cross-section for each volume is 9.4 μm² per μm³ and ε is 0.90 + 15i. By 5 eV that cross-section has risen further, to 56. The sphere's plasmon needs ε₁ near −3.5 and a small ε₂."]}, "run_times": {"this_property": ["r²SCAN single point with independent-particle optics (4 atoms, 1,024 k-points, 64 bands, k·p interpolation between the k-points): 25 s on 4 vCPUs (Intel Xeon)."]}}